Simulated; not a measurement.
{"series": "Ag adatoms at steps of Co", "what_changes": "the step", "about": "These values are gathered from the members' own records, and the series may have further members that aren't given here. A pair of members is compared in the methods that have both. The methods disagree on it if two put it in opposite orders, each by more than any stated margin, and it's otherwise too close to tell if one is within that margin. Signs are counted likewise. A percentage is null where the mean size is within the margin. Agreement between methods doesn't show that they're right.", "quantities": [{"quantity": "barrier for hopping along the step's foot, in eV", "methods_and_checks": ["Plane-wave PAW in the DFT code. Sites and paths were searched on a learned potential that was corrected to each member's first method, and were converged in every semilocal one, while any hybrid's values are single points. The steps lie only four to six rows apart, and wider terraces weren't tried. That, the slab's thinness and its k-mesh can each move a small value by a large part of itself. A barrier for hopping is the highest saddle on the lowest route that was found from the adatom's lowest site to a copy of it, less that site's energy. Against 5 measured barriers along steps, r²SCAN+rVV10's median error is 35% (0.27 eV), and against 10 measured Ehrlich–Schwoebel barriers it is 0.15 eV (120% of their mean size), with 0.68 eV the worst. PBEsol's are 39% and 136%, and RPBE's 30% and 98%. Always guessing the median measured value would err by 18% and 0.05 eV (44%), so both miss our marks. It was noticed afterwards that one measured descent probably counts from a trap at the step's brink. Counted so, r²SCAN+rVV10's median error falls to 0.10 eV (85%), which still misses. Real steps have kinks, at which descent can be easier."], "members": [{"member": "a B step (with a triangular microfacet) of Co(0001)", "RPBE": 0.235, "r²SCAN+rVV10": 0.221}, {"member": "a B step (with a triangular microfacet) of fcc Co(111)", "RPBE": 0.231, "r²SCAN+rVV10": 0.23}, {"member": "a close-packed step of fcc Co(100)", "RPBE": 0.133, "r²SCAN+rVV10": 0.171}, {"member": "an A step (with a square microfacet) of Co(0001)", "RPBE": 0.133, "r²SCAN+rVV10": 0.153}, {"member": "an A step (with a square microfacet) of fcc Co(111)", "RPBE": 0.133, "r²SCAN+rVV10": 0.166}], "agreement": {"margin": 0.02, "r²SCAN+rVV10 against RPBE": {"on_each_member's_sign": {"agree": 5, "disagree": 0}, "on_each_pair's_order": {"agree": 6, "disagree": 0, "too_close_to_tell": 4}, "mean_difference": 0.0152, "mean_absolute_difference_as_percent_of_the_mean_size": 12.3, "mean_absolute_difference_in_changes_between_members_as_percent_of_their_mean_size": 45.7}}}, {"quantity": "Ehrlich–Schwoebel barrier, by a hop, in eV", "methods_and_checks": ["Plane-wave PAW in the DFT code. Sites and paths were searched on a learned potential that was corrected to each member's first method, and were converged in every semilocal one, while any hybrid's values are single points. The steps lie only four to six rows apart, and wider terraces weren't tried. That, the slab's thinness and its k-mesh can each move a small value by a large part of itself. An Ehrlich–Schwoebel barrier is the descent's saddle less that of the terrace's hop. Against 5 measured barriers along steps, r²SCAN+rVV10's median error is 35% (0.27 eV), and against 10 measured Ehrlich–Schwoebel barriers it is 0.15 eV (120% of their mean size), with 0.68 eV the worst. PBEsol's are 39% and 136%, and RPBE's 30% and 98%. Always guessing the median measured value would err by 18% and 0.05 eV (44%), so both miss our marks. It was noticed afterwards that one measured descent probably counts from a trap at the step's brink. Counted so, r²SCAN+rVV10's median error falls to 0.10 eV (85%), which still misses. Real steps have kinks, at which descent can be easier."], "members": [{"member": "a B step (with a triangular microfacet) of Co(0001)", "RPBE": 0.351, "r²SCAN+rVV10": 0.445}, {"member": "a B step (with a triangular microfacet) of fcc Co(111)", "RPBE": 0.372, "r²SCAN+rVV10": 0.45}, {"member": "a close-packed step of fcc Co(100)", "RPBE": 0.189, "r²SCAN+rVV10": 0.235}, {"member": "an A step (with a square microfacet) of Co(0001)", "RPBE": 0.313, "r²SCAN+rVV10": 0.534}, {"member": "an A step (with a square microfacet) of fcc Co(111)", "RPBE": 0.339, "r²SCAN+rVV10": 0.575}], "agreement": {"margin": 0.02, "r²SCAN+rVV10 against RPBE": {"on_each_member's_sign": {"agree": 5, "disagree": 0}, "on_each_pair's_order": {"agree": 5, "disagree": 3, "too_close_to_tell": 2}, "mean_difference": 0.135, "mean_absolute_difference_as_percent_of_the_mean_size": 43.2, "mean_absolute_difference_in_changes_between_members_as_percent_of_their_mean_size": 129.5}}}, {"quantity": "Ehrlich–Schwoebel barrier, by exchange, in eV", "methods_and_checks": ["Plane-wave PAW in the DFT code. Sites and paths were searched on a learned potential that was corrected to each member's first method, and were converged in every semilocal one, while any hybrid's values are single points. The steps lie only four to six rows apart, and wider terraces weren't tried. That, the slab's thinness and its k-mesh can each move a small value by a large part of itself. An Ehrlich–Schwoebel barrier is the descent's saddle less that of the terrace's hop. Against 5 measured barriers along steps, r²SCAN+rVV10's median error is 35% (0.27 eV), and against 10 measured Ehrlich–Schwoebel barriers it is 0.15 eV (120% of their mean size), with 0.68 eV the worst. PBEsol's are 39% and 136%, and RPBE's 30% and 98%. Always guessing the median measured value would err by 18% and 0.05 eV (44%), so both miss our marks. It was noticed afterwards that one measured descent probably counts from a trap at the step's brink. Counted so, r²SCAN+rVV10's median error falls to 0.10 eV (85%), which still misses. Real steps have kinks, at which descent can be easier."], "members": [{"member": "a B step (with a triangular microfacet) of Co(0001)", "RPBE": 0.688, "r²SCAN+rVV10": 0.311}, {"member": "a B step (with a triangular microfacet) of fcc Co(111)", "RPBE": 0.681, "r²SCAN+rVV10": 0.349}, {"member": "a close-packed step of fcc Co(100)", "RPBE": 0.751, "r²SCAN+rVV10": 0.596}, {"member": "an A step (with a square microfacet) of Co(0001)", "RPBE": 0.676, "r²SCAN+rVV10": 0.486}, {"member": "an A step (with a square microfacet) of fcc Co(111)", "RPBE": 0.623, "r²SCAN+rVV10": 0.57}], "agreement": {"margin": 0.02, "r²SCAN+rVV10 against RPBE": {"on_each_member's_sign": {"agree": 5, "disagree": 0}, "on_each_pair's_order": {"agree": 4, "disagree": 3, "too_close_to_tell": 3}, "mean_difference": -0.221, "mean_absolute_difference_as_percent_of_the_mean_size": 32.4, "mean_absolute_difference_in_changes_between_members_as_percent_of_their_mean_size": 307.8}}}, {"quantity": "energy at the step's foot, from the terrace, in eV", "methods_and_checks": ["Plane-wave PAW in the DFT code. Sites and paths were searched on a learned potential that was corrected to each member's first method, and were converged in every semilocal one, while any hybrid's values are single points. The steps lie only four to six rows apart, and wider terraces weren't tried. That, the slab's thinness and its k-mesh can each move a small value by a large part of itself. It is negative where the step's foot binds the adatom more strongly than the terrace does. It wasn't checked against measurements."], "members": [{"member": "a B step (with a triangular microfacet) of Co(0001)", "RPBE": -0.255, "r²SCAN+rVV10": -0.397}, {"member": "a B step (with a triangular microfacet) of fcc Co(111)", "RPBE": -0.227, "r²SCAN+rVV10": -0.393}, {"member": "a close-packed step of fcc Co(100)", "RPBE": -0.241, "r²SCAN+rVV10": -0.535}, {"member": "an A step (with a square microfacet) of Co(0001)", "RPBE": -0.327, "r²SCAN+rVV10": -0.408}, {"member": "an A step (with a square microfacet) of fcc Co(111)", "RPBE": -0.329, "r²SCAN+rVV10": -0.394}], "agreement": {"margin": 0.02, "r²SCAN+rVV10 against RPBE": {"on_each_member's_sign": {"agree": 5, "disagree": 0}, "on_each_pair's_order": {"agree": 0, "disagree": 2, "too_close_to_tell": 8}, "mean_difference": -0.15, "mean_absolute_difference_as_percent_of_the_mean_size": 54.2, "mean_absolute_difference_in_changes_between_members_as_percent_of_their_mean_size": 187.2}}}, {"quantity": "adsorption energy at the step's foot, in eV", "methods_and_checks": ["Plane-wave PAW in the DFT code. Sites and paths were searched on a learned potential that was corrected to each member's first method, and were converged in every semilocal one, while any hybrid's values are single points. The steps lie only four to six rows apart, and wider terraces weren't tried. That, the slab's thinness and its k-mesh can each move a small value by a large part of itself. An adsorption energy is from the clean slab and the free atom, and is negative where the atom binds. Against 26 measured adsorption energies of metal atoms, nearly all on metals, r²SCAN+rVV10's median error is 26% (0.53 eV; always guessing the measured median gives 15%), and it binds too strongly in 21. That misses our mark of 10%."], "members": [{"member": "a B step (with a triangular microfacet) of Co(0001)", "RPBE": -2.217, "r²SCAN+rVV10": -3.205}, {"member": "a B step (with a triangular microfacet) of fcc Co(111)", "RPBE": -2.211, "r²SCAN+rVV10": -3.286}, {"member": "a close-packed step of fcc Co(100)", "RPBE": -2.288, "r²SCAN+rVV10": -3.266}, {"member": "an A step (with a square microfacet) of Co(0001)", "RPBE": -2.276, "r²SCAN+rVV10": -3.226}, {"member": "an A step (with a square microfacet) of fcc Co(111)", "RPBE": -2.324, "r²SCAN+rVV10": -3.233}], "agreement": {"margin": 0.02, "r²SCAN+rVV10 against RPBE": {"on_each_member's_sign": {"agree": 5, "disagree": 0}, "on_each_pair's_order": {"agree": 3, "disagree": 3, "too_close_to_tell": 4}, "mean_difference": -0.98, "mean_absolute_difference_as_percent_of_the_mean_size": 43.3, "mean_absolute_difference_in_changes_between_members_as_percent_of_their_mean_size": 124.6}}}]}